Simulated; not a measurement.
{"formula": "CuCrO2", "space_group": "R-3m", "property": "the optical frequencies, with the atoms that move in each", "method": {"name": "lattice dynamics at Γ, starting from the crystal as relaxed in MS2", "program": "VASP 6.6.1", "run_in": "MS2", "as_run": ["VASP calculated the vibrations at Γ from displacements in MS2, for the relaxed crystal, in its magnetic order and averaged over that order's domains."], "in_general": "The harmonic frequencies at the zone centre of the primitive cell are calculated in the ground state's own method and magnetic order, for a metal or an insulator. They leave out the longitudinal shift, anharmonicity and the rest of the zone, so they can't show that a crystal is stable. Against 15 or more crystals' measurements, r²SCAN's and HSE06's highest frequency was typically 2 or 3% off, more if soft. Our DFT code gives the force constants, or VASP the forces on displaced atoms, from which our own scripts take them. The scripts impose the crystal's symmetry and the acoustic sum rule, and find the modes."}, "notes": ["VASP calculated the vibrations at Γ from displacements in MS2, for the relaxed crystal, in its magnetic order and averaged over that order's domains."], "structure": {"cell": {"a": 2.953, "c": 17.147}, "sites": [["Cu", "3a", 0, 0, 0], ["Cr", "3b", 0, 0, 0.5], ["O", "6c", 0, 0, 0.1074]], "relaxed_in": "MS2", "starting_structure": "a measured one from the Crystallography Open Database"}, "values": {"lowest_optical_vibration_at_Γ_in_cm⁻¹": 146, "highest_vibration_at_Γ_without_the_longitudinal_shift_in_cm⁻¹": 705}, "notes_on_the_results": {"notes": ["Optical vibrations at Γ in cm⁻¹, each with the element that has the largest share of its kinetic energy: 146 (×2, 56% Cu), 376 (52% Cr), 459 (×2, 100% O), 513 (×2, 67% O), 692 (78% O), 705 (100% O). In a polar crystal these are the transverse frequencies.", "Each element's frequency in cm⁻¹, if one of its atoms moved in every primitive cell, all in step, with the other atoms held, as a root mean square over sites and directions: Cu 214, Cr 325 and O 524. That leaves out the forces between an atom and its own copies, the nearest 3.0 Å away, so an atom that moved alone could be far faster. The root mean square of all the frequencies at Γ, with the three acoustic ones as zero, is 419 cm⁻¹."]}, "run_times": {"this_calculation": ["VASP, MS2 forces in one displaced cell for Γ phonons, 14 runs (16 atoms, 84 k-points, spin-polarised): 8.4 to 18 min each on 16 vCPUs (AMD EPYC), summing to 3.0 h."]}}